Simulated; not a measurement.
{"formula": "BeTe", "space_group": "F-43m", "property": "relaxed structure and ground state", "method": {"name": "vdW-DF3-opt2", "program": "VASP 6.6.1", "in_general": "The crystal is relaxed with density functional theory in VASP, a plane-wave PAW code, using vdW-DF3-opt2, a nonlocal van der Waals functional, with spin. DFT starts from a learned potential's guess (PET-MAD or PET-OMat) where that lies near the starting structure, and from the starting structure too where the guess goes far. A few collinear magnetic orders are tried wherever a moment survives, and the relaxation keeps the starting symmetry unless such an order lowers it. All this is at 0 K, for perfectly ordered crystals, without zero-point energy, spin–orbit coupling or a Hubbard U. VASP gives the energies, forces and stresses, and our own optimiser moves the atoms and the cell, with the stress corrected for the finite cutoff.", "caveats": ["Spin–orbit coupling, which is left out, may narrow this gap. In our tests on 257 tellurides, pooled over methods from PBE and r²SCAN to hybrids and G₀W₀, it took 0.2 eV off the gap in the median, and up to 0.6."]}, "structure": {"cell": {"a": 5.638}, "sites": [["Be", "4a", 0, 0, 0], ["Te", "4c", 0.25, 0.25, 0.25]], "relaxed_in": "vdW-DF3-opt2", "starting_structure": "a calculated one from the Materials Project", "before_relaxation": {"space_group": "F-43m", "cell": {"a": 5.663}, "sites": [["Be", "4a", 0, 0, 0], ["Te", "4c", 0.25, 0.25, 0.25]]}}, "values": {"volume_Å3_per_atom": 22.4, "density_g_per_cm3": 5.06, "formation_energy_eV_per_atom": -0.372, "band_gap_eV": 1.95, "least_direct_gap_eV": 3.63, "magnetic_order": "none"}, "notes_on_the_results": {"notes": ["Relaxed BeTe: space group F-43m, 2 atoms in the primitive cell, 22.40 Å³ per atom, 5.06 g/cm³", "Neighbours: Be has 4 Te at 2.44 Å [BeTe₄ tetrahedron]. Te has 4 Be at 2.44 Å. The shortest Be–Be distance is 3.99 Å.", "Formation energy: −0.372 eV per atom, from hcp Be (space group P6_3/mmc) and trigonal Te (space group P3_121).", "Magnetism: no moments survive from a start with parallel spins.", "Band gap (vdW-DF3-opt2): 1.95 eV, indirect, from Γ to X. The least direct gap is 3.63 eV, at Γ. Spin–orbit coupling, which is left out, may narrow this gap. In our tests on 257 tellurides, pooled over methods from PBE and r²SCAN to hybrids and G₀W₀, it took 0.2 eV off the gap in the median, and up to 0.6."]}, "run_times": {"this_calculation": ["VASP, vdW-DF3-opt2 single point, 2 runs (2 atoms): 6 s (432 k-points) and 9 s (5×5×5 k-mesh, spin-polarised, light settings) on 16 vCPUs.", "The learned potential PET-OMat, finite-difference Hessian to precondition DFT's relaxation (2 atoms): 14 s on 4 vCPUs (AMD EPYC).", "VASP, vdW-DF3-opt2 relaxation (2 atoms, 5×5×5 k-mesh, 3 steps): 12 s on 16 vCPUs (AMD EPYC).", "VASP, vdW-DF3-opt2 single point with band energies (2 atoms, 6×6×6 k-mesh, bands at 79 k-points): 16 s on 16 vCPUs (Intel Xeon).", "Together these used 12 vCPU-minutes."]}}